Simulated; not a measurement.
{"formula": "Sr2Ru2Si2C", "space_group": "C2/m", "property": "orbital make-up of the electronic states", "method": {"name": "r²SCAN, with Löwdin's projections of the states", "program": "our DFT code", "known_error": "In our tests on 61 crystals, our DFT code and VASP agreed within 0.05 eV on a centre and 1 point on a share nine times in ten, but another choice of orbitals often changes a share by 10 to 60% of itself, and typically moves a centre by 0.1 eV, or by 0.3 for an early metal's d and 0.7 for a metal's p."}, "notes": ["Our DFT code projects the states on free atoms' orbitals, made orthogonal by Löwdin's method, and our own script averages over energy, so counts and shares are approximate.", "A shell's centre is the mean energy of the middle 80% of its filled states, over all its element's atoms, and its marks are the means around their 10% and 90% points. Its count includes its share of the bonds, so a formally empty shell has one too.", "Energies are from the Fermi level, and states are counted down to −12 eV, or −17 for Si 3p and C 2p. A shell may have gaps between its marks, so its centre is a mean and needn't be a level. Weight in a distant band can pull a mark far out, and the centre too.", "Densities of states are of both spins, and are converged to about 5%, except beside narrow peaks and in dips. Those at the Fermi level are averaged over about 0.1 eV, so beside a steep edge they take in its tail.", "The rest of the states lies in shells that aren't named, such as most elements' outer s, or in no orbital, as between the atoms. Most metals' empty p shells aren't projected on, so their neighbours' counts and shares take in part of that weight.", "The empty d shell of Sr is projected on for the shares, and not for the counts.", "The d shell of Sr is wide enough to take in part of the neighbours' states, so its weight at the Fermi level can be too high."], "values": {"filled_shells": {"Ru 4d": {"electrons_per_atom": 7.5, "centre_eV": -3.05, "lower_mark_eV": -5.7, "upper_mark_eV": -1.0}, "Si 3p": {"electrons_per_atom": 3.1, "centre_eV": -2.76, "lower_mark_eV": -4.5, "upper_mark_eV": -0.8}, "C 2p": {"electrons_per_atom": 3.2, "centre_eV": -3.92, "lower_mark_eV": -5.1, "upper_mark_eV": -1.4}}, "states_at_the_fermi_level_per_eV_per_atom": 0.28, "mean_states_per_eV_per_atom_in_ranges_from_the_fermi_level": {"−1.5 to 0 eV": 0.49, "−0.3 to 0 eV": 0.34, "0 to 0.3 eV": 0.26, "0 to 1.5 eV": 0.37}, "shares_at_the_fermi_level_percent": {"Ru 4d": 37, "Sr 4d": 24, "Si 3p": 21, "C 2p": 7, "the rest": 11}, "states_at_the_fermi_level_per_eV_per_atom_of_its_element": {"Sr 4d": 0.24, "Ru 4d": 0.37, "Si 3p": 0.21, "C 2p": 0.14}}, "structure": {"cell": {"a": 11.359, "b": 4.159, "c": 7.406, "beta": 127.16}, "sites": [["Sr", "4i", 0.4383, 0, 0.6906], ["Ru", "4i", 0.191, 0, 0.0813], ["Si", "4i", 0.1895, 0, 0.7581], ["C", "2a", 0, 0, 0]], "relaxed_in": "r²SCAN", "starting_structure": "a calculated one from the Alexandria database"}, "ground_state": {"method": "r²SCAN", "program": "our DFT code", "energy_above_hull_meV_per_atom": 35, "magnetic_order": "none"}, "notes_on_the_results": {"notes": ["Within 1.5 eV of the Fermi level the density of states, per eV and atom and averaged over about 0.1 eV, is highest (0.71) at −1.45 eV. Within 1.5 eV of the Fermi level it is lowest (0.25) at +0.15 eV."]}, "run_times": {"this_property": ["Our DFT code, r²SCAN single point with density of states, 2 runs (7 atoms, 10×10×10 k-mesh, 18×18×18 k-mesh for the density of states): 53 to 57 s each on 16 vCPUs (AMD EPYC).", "Of these, the runs added for the analysis of the shells (methods run: r²SCAN) used 14 vCPU-minutes.", "Of these, the runs added for the analysis of the Fermi level (methods run: r²SCAN) used 15 vCPU-minutes.", "A calculation may also rest on runs that weren't added for it."]}}